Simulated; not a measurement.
{"formula": "Cs2Mo3As3", "space_group": "P-6m2", "property": "electric field gradients and quadrupole couplings", "method": {"name": "r²SCAN+rVV10", "program": "dft", "known_error": "In our tests on 74 crystals, 83 quadrupole couplings of various elements lay typically 10% from the measured ones, and within 25% four times in five, though small ones can be far off."}, "notes": ["The gradients are for atoms at rest. Vzz is the tensor's principal value of largest size. A coupling is the size of eQVzz/h, for the isotope's tabulated quadrupole moment Q (Stone, IAEA, INDC(NDS)-0833, 2021). A site's number counts its element's sites in the structure's order."], "structure": {"cell": {"a": 10.752, "c": 4.441}, "sites": [["Cs", "1a", 0, 0, 0], ["Cs", "3k", 0.2052, 0.7948, 0.5], ["Mo", "3j", 0.7552, 0.2448, 0], ["Mo", "3k", 0.5833, 0.4167, 0.5], ["As", "3j", 0.5048, 0.4952, 0], ["As", "3k", 0.8307, 0.1693, 0.5]], "relaxed_in": "r²SCAN+rVV10", "starting_structure": "a calculated one from the Open Quantum Materials Database"}, "values": {"sites": {"Cs1": {"Vzz_1e21_V_per_m2": 0.68, "asymmetry": 0.0, "isotope": "133Cs", "quadrupole_coupling_size_MHz": 0.057, "highest_NQR_line_MHz": 0.012}, "Cs2": {"Vzz_1e21_V_per_m2": -15.7, "asymmetry": 0.44, "isotope": "133Cs", "quadrupole_coupling_size_MHz": 1.3, "highest_NQR_line_MHz": 0.273}, "Mo1": {"Vzz_1e21_V_per_m2": -10.7, "asymmetry": 0.72, "isotope": "95Mo", "quadrupole_coupling_size_MHz": 5.72, "highest_NQR_line_MHz": 1.58}, "Mo2": {"Vzz_1e21_V_per_m2": -7.59, "asymmetry": 0.19, "isotope": "95Mo", "quadrupole_coupling_size_MHz": 4.04, "highest_NQR_line_MHz": 1.2}, "As1": {"Vzz_1e21_V_per_m2": 9.95, "asymmetry": 0.51, "Vzz_axis": "at right angles to c", "isotope": "75As", "quadrupole_coupling_size_MHz": 74.8, "highest_NQR_line_MHz": 39.0}, "As2": {"Vzz_1e21_V_per_m2": 11.8, "asymmetry": 0.25, "Vzz_axis": "at right angles to c", "isotope": "75As", "quadrupole_coupling_size_MHz": 88.4, "highest_NQR_line_MHz": 44.7}}}, "ground_state": {"method": "r²SCAN+rVV10", "program": "dft", "energy_above_hull_meV_per_atom": 0, "magnetic_order": "none"}, "notes_on_the_results": {"notes": ["By Löwdin's projections, As1's p orbital along the axis of Vzz holds 1.16 electrons, and the two across it 1.27 each on average; As2's p orbital along the axis of Vzz holds 1.12 electrons, and the two across it 1.29 each on average. These counts move charge from anions to cations, so they compare only between sites with like neighbours, and to about 0.03 electron. In our tests an imbalance of under 0.2 electron followed the gradient poorly.", "At Cs1, Cs2, Mo1 and Mo2, a coarser mesh of k-points may change the gradient by up to a quarter, or by 0.04 × 10²¹ V/m² where it is small."]}, "run_times": {"this_property": ["r²SCAN+rVV10 single point with electric field gradients, 2 runs (16 atoms): 16 s (275 k-points) and 34 s (504 k-points) on 16 vCPUs (AMD EPYC).", "r²SCAN+rVV10 single point (16 atoms, 275 k-points): 35 s on 16 vCPUs (AMD EPYC).", "Together these used 23 vCPU-minutes."]}}